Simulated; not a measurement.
{"series": "Films of Mo3Ge (space group Pm-3n) with diffuse faces", "what_changes": "the face and the current's direction", "about": "These values are gathered from the members' own records, and the series may have further members that aren't given here. A pair of members is compared in the methods that have both. The methods disagree on it if two put it in opposite orders, each by more than any stated margin, and it's otherwise too close to tell if one is within that margin. Signs are counted likewise. A percentage is null where the mean size is within the margin. Agreement between methods doesn't show that they're right.", "quantities": [{"quantity": "the resistivity at 10 nm and 295 K, in µΩ cm", "methods_and_checks": ["Plane-wave PAW DFT, on perfect crystals, each at its functional's own 0 K lattice. Each film or square line is a flawless single crystal at 295 K, with the bulk's bands, and with walls that are assumed to scatter every electron diffusely. Grain boundaries, liners, surface states and confinement are left out, so the narrowest widths only show that model's limit. It's solved in the relaxation-time approximation, in which each state takes the transport time of the nearest patch of the Fermi surface in the bulk's full Boltzmann solution for scattering by phonons. A mean is over 192 evenly spread orientations, as for long grains in series. This model passed its lab check on elemental metals' films. With diffuse faces the main method differed from 16 measured rises in resistivity of thin single-crystal films, of 6 elemental metals and nearly all from one laboratory, by 39% on average (12 too low), where our limit for passing is 50%, and gave about half of the one magnet's. It differed from 12 less certain values by a factor of 1.5 on average. An earlier study of this model missed a stricter limit on more films. Lines are unchecked. No compound has a firm check. The indices count a conventional cell whose a, b and c are 4.93, 4.93 and 4.93 Å."], "members": [{"member": "(001), with the current along [100]", "r²SCAN": 20.0, "PBEsol": 19.4, "RPBE": 21.8, "r²SCAN with spin–orbit coupling": 20.6}, {"member": "(001), with the current at right angles to [100]", "r²SCAN": 20.0, "PBEsol": 19.4, "RPBE": 21.8, "r²SCAN with spin–orbit coupling": 20.6}, {"member": "(110), with the current along [001]", "r²SCAN": 19.7, "PBEsol": 19.2, "RPBE": 21.5, "r²SCAN with spin–orbit coupling": 20.3}, {"member": "(110), with the current at right angles to [001]", "r²SCAN": 18.8, "PBEsol": 18.4, "RPBE": 20.6, "r²SCAN with spin–orbit coupling": 19.1}, {"member": "(111), with the current along [10-1]", "r²SCAN": 19.2, "PBEsol": 18.8, "RPBE": 21.1, "r²SCAN with spin–orbit coupling": 19.6}, {"member": "(111), with the current at right angles to [10-1]", "r²SCAN": 19.2, "PBEsol": 18.8, "RPBE": 21.1, "r²SCAN with spin–orbit coupling": 19.6}], "agreement": {"margin": 0.2, "all methods": {"on_each_member's_sign": {"agree": 6, "disagree": 0}, "on_each_pair's_order": {"agree": 11, "disagree": 0, "too_close_to_tell": 4}}, "PBEsol against r²SCAN": {"on_each_member's_sign": {"agree": 6, "disagree": 0}, "on_each_pair's_order": {"agree": 11, "disagree": 0, "too_close_to_tell": 4}, "mean_difference": -0.483, "mean_absolute_difference_as_percent_of_the_mean_size": 2.5, "mean_absolute_difference_in_changes_between_members_as_percent_of_their_mean_size": 19.1}, "RPBE against r²SCAN": {"on_each_member's_sign": {"agree": 6, "disagree": 0}, "on_each_pair's_order": {"agree": 13, "disagree": 0, "too_close_to_tell": 2}, "mean_difference": 1.83, "mean_absolute_difference_as_percent_of_the_mean_size": 9.4, "mean_absolute_difference_in_changes_between_members_as_percent_of_their_mean_size": 9.0}, "r²SCAN with spin–orbit coupling against r²SCAN": {"on_each_member's_sign": {"agree": 6, "disagree": 0}, "on_each_pair's_order": {"agree": 13, "disagree": 0, "too_close_to_tell": 2}, "mean_difference": 0.483, "mean_absolute_difference_as_percent_of_the_mean_size": 2.5, "mean_absolute_difference_in_changes_between_members_as_percent_of_their_mean_size": 25.8}}}]}